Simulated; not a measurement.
{"formula": "TlWAsO6", "space_group": "Ima2", "property": "electric field gradients and quadrupole couplings", "method": {"name": "r²SCAN", "program": "dft", "known_error": "In our tests on 74 crystals, 83 quadrupole couplings of various elements lay typically 10% from the measured ones, and within 25% four times in five, though small ones can be far off."}, "notes": ["The gradients are for atoms at rest. Vzz is the tensor's principal value of largest size. A coupling is the size of eQVzz/h, for the isotope's tabulated quadrupole moment Q (Stone, IAEA, INDC(NDS)-0833, 2021). A site's number counts its element's sites in the structure's order.", "Spin–orbit coupling is left out, which can move the gradients at and beside Tl and W. In our tests it moved some heavy elements' by next to nothing, and Bi's in Bi₂Se₃ by over half.", "We haven't compared a gradient at Tl and W with measurement, so the known error doesn't cover it.", "The remaining notes are on the crystal's structure and ground state.", "The gap in r²SCAN is typically 20 to 30% too narrow, by our tests."], "values": {"sites": {"Tl": {"Vzz_1e21_V_per_m2": -2.44, "asymmetry": 0.78}, "W": {"Vzz_1e21_V_per_m2": 27.2, "asymmetry": 0.59}, "As": {"Vzz_1e21_V_per_m2": -3.01, "asymmetry": 0.25, "Vzz_axis": "at 32° to its shortest bond (to O)", "isotope": "75As", "quadrupole_coupling_size_MHz": 22.7, "highest_NQR_line_MHz": 11.5}, "O1": {"Vzz_1e21_V_per_m2": 14.6, "asymmetry": 0.7, "isotope": "17O", "quadrupole_coupling_size_MHz": 9.01, "highest_NQR_line_MHz": 2.5}, "O2": {"Vzz_1e21_V_per_m2": 2.28, "asymmetry": 0.13, "isotope": "17O", "quadrupole_coupling_size_MHz": 1.41, "highest_NQR_line_MHz": 0.423}, "O3": {"Vzz_1e21_V_per_m2": 9.45, "asymmetry": 0.19, "isotope": "17O", "quadrupole_coupling_size_MHz": 5.85, "highest_NQR_line_MHz": 1.74}, "O4": {"Vzz_1e21_V_per_m2": 10.5, "asymmetry": 0.15, "isotope": "17O", "quadrupole_coupling_size_MHz": 6.49, "highest_NQR_line_MHz": 1.94}}}, "structure": {"cell": {"a": 6.784, "b": 9.746, "c": 7.344}, "sites": [["Tl", "4b", 0.25, 0.145, 0], ["W", "4b", 0.25, 0.7371, 0.2088], ["As", "4a", 0, 0, 0.4287], ["O", "4b", 0.25, 0.0667, 0.4248], ["O", "4b", 0.25, 0.6717, 0.435], ["O", "8c", 0.0537, 0.6248, 0.1068], ["O", "8c", 0.0537, 0.6271, 0.7525]], "relaxed_in": "r²SCAN", "starting_structure": "a guess, made by putting other elements into another crystal's structure, and relaxing or resizing it with learned potentials"}, "ground_state": {"method": "r²SCAN", "program": "dft", "energy_above_hull_meV_per_atom": 9, "magnetic_order": "none"}, "notes_on_the_results": {"notes": ["By Löwdin's projections, As's p orbital along the axis of Vzz holds 0.67 electrons, and the two across it 0.65 each on average. These counts move charge from anions to cations, so they compare only between sites with like neighbours, and to about 0.03 electron. In our tests an imbalance of under 0.2 electron followed the gradient poorly."]}, "run_times": {"this_property": ["r²SCAN single point with electric field gradients (18 atoms, 192 k-points): 45 s on 4 vCPUs (Intel Xeon).", "r²SCAN single point (18 atoms, 192 k-points): 82 s on 4 vCPUs (Intel Xeon).", "Together these used 8.5 vCPU-minutes."]}}